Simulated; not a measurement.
{"formula": "Ba3CeU2O9", "space_group": "P3m1", "property": "magnetic ordering temperature, exchange couplings and magnons", "method": {"name": "r²SCAN+U (U = 1 eV on Ce and 1 eV on uranium) fit to collinear orders' energies, with a classical Monte Carlo", "program": "The DFT code and UppASD 6.0.2", "known_error": "Our tests had too few crystals with such spins to give its error."}, "notes": ["These values belong to the calculated collinear order, which may well not be the real one, and another order would have others.", "Because of the f moments of Ce and U, none of the figures below is given as a value.", "The Curie–Weiss temperature is much rougher than an ordering temperature, and can have the wrong sign where couplings compete.", "With a U the couplings and magnons may still be too strong. Classical spins order too low, which can hide that in the temperature.", "An element's sites are numbered as they come in the structure.", "The remaining notes are on the crystal's structure and ground state.", "The ground state's moments on uranium are the spins alone, without the orbital moments that spin–orbit coupling brings. The real moments on uranium, and their order, may be quite different, or they may vanish.", "The ground state's two gaps alone don't show whether spin–orbit coupling has inverted the bands.", "In our tests on UO₂, CeO₂ and CeF₃, the gap in r²SCAN+U was about 1 to 3 eV too narrow (against the measured gaps in Chen and Kaltsoyannis, J. Phys. Chem. C 126, 11426, 2022; Lukens et al., Chemical Science, 2023; and Itoh et al., Journal of Luminescence, 2009).", "With spin–orbit coupling a gap in r²SCAN+U is usually too narrow, unless the bands are inverted, so it needn't be nearer the real one than the gap without.", "r²SCAN+U can choose the wrong magnetic order, or give one to a crystal that really has none.", "With a U, an order of the f orbitals can distort a crystal far more than it really does."], "caution": "The crystal's structure or ground state is in some doubt; see the notes after the results.", "values": {"curie_temperature_K": null}, "structure": {"cell": {"a": 6.308, "c": 7.824}, "sites": [["Ba", "1a", 0, 0, 0], ["Ba", "1b", "1/3", "2/3", 0.3391], ["Ba", "1c", "2/3", "1/3", 0.656], ["Ce", "1a", 0, 0, 0.4723], ["U", "1b", "1/3", "2/3", 0.8044], ["U", "1c", "2/3", "1/3", 0.1303], ["O", "3d", 0.1787, 0.8213, 0.6243], ["O", "3d", 0.51, 0.49, 0.9575], ["O", "3d", 0.8314, 0.1686, 0.2751]], "relaxed_in": "r²SCAN+U (U = 1 eV on Ce and 1 eV on uranium)", "starting_structure": "a calculated one from the Alexandria database"}, "ground_state": {"method": "r²SCAN+U", "program": "dft", "energy_above_hull_meV_per_atom": 60, "magnetic_order": "ferrimagnetic", "kind_of_order_is_decided_in_this_method": false}, "notes_on_the_results": {"notes": ["The couplings are from the energies of collinear orders, with the relaxed crystal held. 24 runs were made, in cells of up to 30 atoms, of which 1 is left out, for moments that changed their sizes or directions. The k-meshes have 36 to 100 points.", "They are fitted to E = −Σ J e·e over pairs of unit vectors, so a positive J favours parallel spins. There are 16 couplings, out to 8.9 Å, which take in those of longer bonds. Of the couplings, 10 are too small to tell from none, and taken as none. The fit misses the energies by 0.04 meV per spin, where those energies span 1.9 meV per spin. With only 7 of the couplings it misses by 0.05, so the others may be standing in for something else, and the results are rough. The spins are Ce 1.0, U2 1.0 and U1 2.0 μB, by the orders' net moments. Spin–orbit coupling is left out, and the functional describes the f moments of Ce and U badly, so what follows may be far from the truth.", "The chief couplings in meV, each with the first atom's number of such neighbours and how their spins lie: U2–U1 +0.35 (3 at 4.45 Å, parallel), −0.02 (3 at 7.72 Å, parallel); Ce–U1 +0.07 (3 at 4.47 Å, opposed), −0.04 (3 at 7.73 Å, opposed); Ce–U2 −0.59 (3 at 4.52 Å, opposed); U1–U1 +0.07 (6 at 6.31 Å, parallel).", "All of one atom's couplings add up to: Ce +1.67, U2 +2.74, U1 +1.30 meV. In such a sum each counts as positive where it favours this order. In the model, parallel spins lie 1.1 meV per spin above this order, with the structure held.", "Cooled in UppASD, the model ends in another collinear order, 0.06 meV per spin below this order. That gain is 5.8% of the cooled state's energy. In that state the Ce–U1 pairs at 4.47 Å that are opposed in this order have a mean cosine of +1.00, and the Ce–U1 pairs at 7.73 Å that are opposed in this order have a mean cosine of +1.00. The gain is under twice what the fit misses its own energies by, so it doesn't show which state is really lower.", "In a classical Monte Carlo (UppASD) the cooled state orders at 4.7 K, against 8.2 K in mean field. That state isn't the collinear order that was calculated. The Curie–Weiss temperature is +1.5 K for these classical spins. In a ferrimagnet the Curie–Weiss temperature describes only the susceptibility far above the transition, and says little about the transition itself.", "With the same couplings, quantum spins that all had one S would have mean-field and Curie–Weiss temperatures (S + 1)/S times as large as these classical ones. But the model's moments differ in size, and if the real spins do too, no such factor holds.", "The remaining notes are on the crystal's structure and ground state.", "The crystal's relaxation began in space group P-3m1 with 15 atoms in the primitive cell, and didn't keep that symmetry.", "The magnetic order is undecided, since the lowest states are too close to rank with confidence."]}, "run_times": {"this_property": ["r²SCAN+U single point, 4 runs (15 atoms, 100 k-points, spin-polarised): 2.8 to 2.9 min each on 4 vCPUs (Intel Xeon), summing to 11 min.", "r²SCAN+U single point, 20 runs (30 atoms, spin-polarised): from 43 s (50 k-points) to 5.7 min (45 k-points) on 16 vCPUs (Intel Xeon), summing to 56 min.", "UppASD, classical Heisenberg Monte Carlo temperature scan with the model's ground state (3 spins and 18 couplings per cell, supercells of some thousands of spins): 22 s on 16 vCPUs (AMD EPYC).", "Together these used 16 vCPU-hours."]}}